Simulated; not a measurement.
{"material": "amorphous Si₀.₈Tm₀.₂O₁.₉ on 4H-SiC", "family": "amorphous insulators on GaN and silicon carbide", "design": {"channel": "4H-SiC", "host": "Si", "guest": "Tm", "share": 0.2, "nitrogen": 0}, "what": "one periodic stack of amorphous Si₀.₈Tm₀.₂O₁.₉ and 4H-SiC(0001), with two interfaces", "formula": "Tm8C120H24O88Si152", "method": "Quenched from the melt with the learned potential PET-MAD, and partly relaxed in r²SCAN (our DFT code) with the channel's inner planes held. The barriers use this stack's line-up, HSE06 edges for the channel, and dielectric-dependent PBE0 edges for the vibrating glass. The channel is two mirrored halves, whose backs are capped with hydrogen and face each other across a gap.", "check_against_measurements": {"summary": "Barriers for holes were compared with 18 photoemission values from three groups, mostly of simple oxides on GaN. A change of insulator within one group's values was 0.63 eV off, against 1.03 eV for predicting no change, but among the metal oxides alone it was hardly better than predicting no change. Barriers for electrons failed the same check (1.6 eV off, no better than no change), and oxynitrides, the interface's own dipole and the other properties are unchecked.", "properties": {"barrier for holes": {"bar": "missed, with an error in a change of 0.63 eV, where 0.5 was allowed and predicting no change gives 1.03", "least_change_taken_as_resolved": "0.65 eV"}}, "failed": {"barrier for electrons": "an error in a change of 1.63 eV, against a bar of 0.50 and 1.60 for predicting no change"}}, "known_limit": "Against 12 measured cases on GaN and SiC, ten of this method's conduction edges were within about 0.8 eV, as often high as low. MgO's was about 3 eV too low, and that of an oxide of Al and Ti 1.5 eV too high. So a change in the barrier for electrons between insulators was no better than predicting none. Where our DFT code holds a lanthanide's 4f shell in the core, it uses pslibrary's PAW files with an added f projector. That projector was set by agreement with VASP, so a repeat in VASP isn't wholly independent.", "caveats": ["The learned potential treated Tm as Lu. DFT has Tm with its 4f shell in the core, so the edges leave out any 4f levels.", "By our own rule, a cell is partly crystallised if its cations' strongest Bragg peak is over half a perfect crystal's. Glassy ones have 0.15 to 0.4 of it, and some lie between.", "The hybrid's gaps of these glasses can miss those of real films by about 2 eV either way. Silica's is 9.9 eV against a measured 8.9 (Afanas'ev and Stesmans, 2000), and MgO's barriers on GaN are 2.3 eV for holes and 0.1 for electrons, against a measured 1.2 and 2.8 (Supardan and colleagues, 2019)."], "against_photoemission": "This very pair wasn't compared. In the check's SiO₂ on 4H-SiC, the insulator's conduction edge over the channel's valence edge is 0.13 eV above one group's measured value, and the barrier for holes is 0.88 eV above one group's measured value. This design may miss by another amount.", "quench_ps": 13.8, "partly_crystallised": false, "strongest_bragg_peak_of_the_cations": 0.211, "barriers_ev": {"electrons": 2.412, "holes": 2.853}, "r2scan_gap_at_one_k_point_ev": 2.241, "largest_force_left_ev_angstrom": 0.071, "structure_from_learned_potential": {"lattice_angstrom": [[9.228, 5.328, 0.0], [-9.228, 5.328, 0.0], [0.0, 0.0, 47.483]], "sites_fractional": [["Si", 0.9995, 0.4987, 0.5774], ["Si", 0.1654, 0.833, 0.578], ["Si", 0.9997, 0.0037, 0.577], ["Si", 0.1691, 0.3354, 0.5781], ["Si", 0.3328, 0.6691, 0.5784], ["Si", 0.3291, 0.1622, 0.5782], ["Si", 0.5008, 0.5095, 0.5768], ["Si", 0.6705, 0.842, 0.5772], ["Si", 0.4969, 0.9983, 0.5794], ["Si", 0.6659, 0.3346, 0.57], ["Si", 0.8296, 0.6672, 0.5778], ["Si", 0.8369, 0.1701, 0.5759], ["C", 0.1653, 0.6666, 0.5638], ["C", 0.3332, 0.9999, 0.5644], ["C", 0.1668, 0.1674, 0.5639], ["C", 0.3342, 0.5029, 0.5641], ["C", 0.501, 0.8353, 0.5647], ["C", 0.4985, 0.3367, 0.5651], ["C", 0.6674, 0.6719, 0.5641], ["C", 0.8345, 0.0034, 0.5625], ["C", 0.6659, 0.167, 0.5645], ["C", 0.8328, 0.5024, 0.5639], ["C", 0.997, 0.8333, 0.5651], ["C", 0.002, 0.335, 0.5638], ["Si", 0.167, 0.6668, 0.5245], ["Si", 0.3327, 0.9991, 0.5247], ["Si", 0.1662, 0.1663, 0.5244], ["Si", 0.3333, 0.5009, 0.5244], ["Si", 0.4996, 0.8334, 0.5247], ["Si", 0.4989, 0.3338, 0.5238], ["Si", 0.6668, 0.6683, 0.5241], ["Si", 0.8337, 0.0004, 0.5236], ["Si", 0.6662, 0.1658, 0.5237], ["Si", 0.8341, 0.5013, 0.5234], ["Si", 0.9994, 0.8334, 0.5247], ["Si", 0.0013, 0.3337, 0.5242], ["C", 0.1667, 0.5, 0.511], ["C", 0.3333, 0.8333, 0.511], ["C", 0.1667, 1.0, 0.511], ["C", 0.3333, 0.3333, 0.511], ["C", 0.5, 0.6667, 0.511], ["C", 0.5, 0.1667, 0.511], ["C", 0.6667, 0.5, 0.511], ["C", 0.8333, 0.8333, 0.511], ["C", 0.6667, 1.0, 0.511], ["C", 0.8333, 0.3333, 0.511], ["C", 0.0, 0.6667, 0.511], ["C", 0.0, 0.1667, 0.511], ["Si", 0.1667, 0.5, 0.4711], ["Si", 0.3333, 0.8333, 0.4711], ["Si", 0.1667, 1.0, 0.4711], ["Si", 0.3333, 0.3333, 0.4711], ["Si", 0.5, 0.6667, 0.4711], ["Si", 0.5, 0.1667, 0.4711], ["Si", 0.6667, 0.5, 0.4711], ["Si", 0.8333, 0.8333, 0.4711], ["Si", 0.6667, 1.0, 0.4711], ["Si", 0.8333, 0.3333, 0.4711], ["Si", 0.0, 0.6667, 0.4711], ["Si", 0.0, 0.1667, 0.4711], ["C", 0.1667, 0.6667, 0.4578], ["C", 0.3333, 0.0, 0.4578], ["C", 0.1667, 0.1667, 0.4578], ["C", 0.3333, 0.5, 0.4578], ["C", 0.5, 0.8333, 0.4578], ["C", 0.5, 0.3333, 0.4578], ["C", 0.6667, 0.6667, 0.4578], ["C", 0.8333, 0.0, 0.4578], ["C", 0.6667, 0.1667, 0.4578], ["C", 0.8333, 0.5, 0.4578], ["C", 0.0, 0.8333, 0.4578], ["C", 0.0, 0.3333, 0.4578], ["Si", 0.1667, 0.6667, 0.418], ["Si", 0.3333, 0.0, 0.418], ["Si", 0.1667, 0.1667, 0.418], ["Si", 0.3333, 0.5, 0.418], ["Si", 0.5, 0.8333, 0.418], ["Si", 0.5, 0.3333, 0.418], ["Si", 0.6667, 0.6667, 0.418], ["Si", 0.8333, 0.0, 0.418], ["Si", 0.6667, 0.1667, 0.418], ["Si", 0.8333, 0.5, 0.418], ["Si", 0.0, 0.8333, 0.418], ["Si", 0.0, 0.3333, 0.418], ["C", 1.0, 0.5, 0.4049], ["C", 0.1667, 0.8333, 0.4049], ["C", 0.0, 0.0, 0.4049], ["C", 0.1667, 0.3333, 0.4049], ["C", 0.3333, 0.6667, 0.4049], ["C", 0.3333, 0.1667, 0.4049], ["C", 0.5, 0.5, 0.4049], ["C", 0.6667, 0.8333, 0.4049], ["C", 0.5, 1.0, 0.4049], ["C", 0.6667, 0.3333, 0.4049], ["C", 0.8333, 0.6667, 0.4049], ["C", 0.8333, 0.1667, 0.4049], ["Si", 1.0, 0.5, 0.365], ["Si", 0.1667, 0.8333, 0.365], ["Si", 0.0, 0.0, 0.365], ["Si", 0.1667, 0.3333, 0.365], ["Si", 0.3333, 0.6667, 0.365], ["Si", 0.3333, 0.1667, 0.365], ["Si", 0.5, 0.5, 0.365], ["Si", 0.6667, 0.8333, 0.365], ["Si", 0.5, 1.0, 0.365], ["Si", 0.6667, 0.3333, 0.365], ["Si", 0.8333, 0.6667, 0.365], ["Si", 0.8333, 0.1667, 0.365], ["C", 0.1667, 0.6667, 0.3517], ["C", 0.3333, 0.0, 0.3517], ["C", 0.1667, 0.1667, 0.3517], ["C", 0.3333, 0.5, 0.3517], ["C", 0.5, 0.8333, 0.3517], ["C", 0.5, 0.3333, 0.3517], ["C", 0.6667, 0.6667, 0.3517], ["C", 0.8333, 0.0, 0.3517], ["C", 0.6667, 0.1667, 0.3517], ["C", 0.8333, 0.5, 0.3517], ["C", 0.0, 0.8333, 0.3517], ["C", 0.0, 0.3333, 0.3517], ["H", 0.1667, 0.6667, 0.3292], ["H", 0.3333, 0.0, 0.3292], ["H", 0.1667, 0.1667, 0.3292], ["H", 0.3333, 0.5, 0.3292], ["H", 0.5, 0.8333, 0.3292], ["H", 0.5, 0.3333, 0.3292], ["H", 0.6667, 0.6667, 0.3292], ["H", 0.8333, 0.0, 0.3292], ["H", 0.6667, 0.1667, 0.3292], ["H", 0.8333, 0.5, 0.3292], ["H", 0.0, 0.8333, 0.3292], ["H", 0.0, 0.3333, 0.3292], ["Si", 0.9984, 0.5075, 0.9981], ["Si", 0.1654, 0.8439, 0.001], ["Si", 0.9994, 0.9987, 0.0014], ["Si", 0.1702, 0.3317, 0.9982], ["Si", 0.3336, 0.6798, 0.997], ["Si", 0.3381, 0.1746, 0.0021], ["Si", 0.5019, 0.5092, 0.9997], ["Si", 0.6693, 0.84, 0.9984], ["Si", 0.4963, 0.0025, 0.9995], ["Si", 0.6668, 0.341, 0.9995], ["Si", 0.8358, 0.6713, 0.0007], ["Si", 0.8342, 0.1716, 0.0064], ["C", 0.1669, 0.6738, 0.0119], ["C", 0.3357, 0.006, 0.0143], ["C", 0.166, 0.1677, 0.0138], ["C", 0.3308, 0.5063, 0.011], ["C", 0.5021, 0.8383, 0.0122], ["C", 0.5028, 0.3424, 0.014], ["C", 0.6684, 0.6745, 0.0129], ["C", 0.8343, 0.0041, 0.0132], ["C", 0.6654, 0.1697, 0.0123], ["C", 0.8335, 0.5027, 0.014], ["C", 0.9992, 0.8364, 0.0153], ["C", 0.004, 0.3385, 0.0113], ["Si", 0.1667, 0.668, 0.0522], ["Si", 0.3336, 0.0005, 0.0535], ["Si", 0.1668, 0.1669, 0.0533], ["Si", 0.3328, 0.5015, 0.052], ["Si", 0.4998, 0.8331, 0.0524], ["Si", 0.5011, 0.3359, 0.0532], ["Si", 0.6665, 0.6678, 0.0527], ["Si", 0.8331, 0.9997, 0.0537], ["Si", 0.6658, 0.1671, 0.0534], ["Si", 0.8334, 0.5009, 0.0529], ["Si", 0.0001, 0.8334, 0.0539], ["Si", 0.0016, 0.3349, 0.053], ["C", 0.1667, 0.5, 0.0662], ["C", 0.3333, 0.8333, 0.0662], ["C", 0.1667, 1.0, 0.0662], ["C", 0.3333, 0.3333, 0.0662], ["C", 0.5, 0.6667, 0.0662], ["C", 0.5, 0.1667, 0.0662], ["C", 0.6667, 0.5, 0.0662], ["C", 0.8333, 0.8333, 0.0662], ["C", 0.6667, 1.0, 0.0662], ["C", 0.8333, 0.3333, 0.0662], ["C", 0.0, 0.6667, 0.0662], ["C", 0.0, 0.1667, 0.0662], ["Si", 0.1667, 0.5, 0.1061], ["Si", 0.3333, 0.8333, 0.1061], ["Si", 0.1667, 1.0, 0.1061], ["Si", 0.3333, 0.3333, 0.1061], ["Si", 0.5, 0.6667, 0.1061], ["Si", 0.5, 0.1667, 0.1061], ["Si", 0.6667, 0.5, 0.1061], ["Si", 0.8333, 0.8333, 0.1061], ["Si", 0.6667, 1.0, 0.1061], ["Si", 0.8333, 0.3333, 0.1061], ["Si", 0.0, 0.6667, 0.1061], ["Si", 0.0, 0.1667, 0.1061], ["C", 0.1667, 0.6667, 0.1193], ["C", 0.3333, 0.0, 0.1193], ["C", 0.1667, 0.1667, 0.1193], ["C", 0.3333, 0.5, 0.1193], ["C", 0.5, 0.8333, 0.1193], ["C", 0.5, 0.3333, 0.1193], ["C", 0.6667, 0.6667, 0.1193], ["C", 0.8333, 0.0, 0.1193], ["C", 0.6667, 0.1667, 0.1193], ["C", 0.8333, 0.5, 0.1193], ["C", 0.0, 0.8333, 0.1193], ["C", 0.0, 0.3333, 0.1193], ["Si", 0.1667, 0.6667, 0.1591], ["Si", 0.3333, 0.0, 0.1591], ["Si", 0.1667, 0.1667, 0.1591], ["Si", 0.3333, 0.5, 0.1591], ["Si", 0.5, 0.8333, 0.1591], ["Si", 0.5, 0.3333, 0.1591], ["Si", 0.6667, 0.6667, 0.1591], ["Si", 0.8333, 0.0, 0.1591], ["Si", 0.6667, 0.1667, 0.1591], ["Si", 0.8333, 0.5, 0.1591], ["Si", 0.0, 0.8333, 0.1591], ["Si", 0.0, 0.3333, 0.1591], ["C", 1.0, 0.5, 0.1722], ["C", 0.1667, 0.8333, 0.1722], ["C", 0.0, 0.0, 0.1722], ["C", 0.1667, 0.3333, 0.1722], ["C", 0.3333, 0.6667, 0.1722], ["C", 0.3333, 0.1667, 0.1722], ["C", 0.5, 0.5, 0.1722], ["C", 0.6667, 0.8333, 0.1722], ["C", 0.5, 1.0, 0.1722], ["C", 0.6667, 0.3333, 0.1722], ["C", 0.8333, 0.6667, 0.1722], ["C", 0.8333, 0.1667, 0.1722], ["Si", 1.0, 0.5, 0.2121], ["Si", 0.1667, 0.8333, 0.2121], ["Si", 0.0, 0.0, 0.2121], ["Si", 0.1667, 0.3333, 0.2121], ["Si", 0.3333, 0.6667, 0.2121], ["Si", 0.3333, 0.1667, 0.2121], ["Si", 0.5, 0.5, 0.2121], ["Si", 0.6667, 0.8333, 0.2121], ["Si", 0.5, 1.0, 0.2121], ["Si", 0.6667, 0.3333, 0.2121], ["Si", 0.8333, 0.6667, 0.2121], ["Si", 0.8333, 0.1667, 0.2121], ["C", 0.1667, 0.6667, 0.2254], ["C", 0.3333, 0.0, 0.2254], ["C", 0.1667, 0.1667, 0.2254], ["C", 0.3333, 0.5, 0.2254], ["C", 0.5, 0.8333, 0.2254], ["C", 0.5, 0.3333, 0.2254], ["C", 0.6667, 0.6667, 0.2254], ["C", 0.8333, 0.0, 0.2254], ["C", 0.6667, 0.1667, 0.2254], ["C", 0.8333, 0.5, 0.2254], ["C", 0.0, 0.8333, 0.2254], ["C", 0.0, 0.3333, 0.2254], ["H", 0.1667, 0.6667, 0.2479], ["H", 0.3333, 0.0, 0.2479], ["H", 0.1667, 0.1667, 0.2479], ["H", 0.3333, 0.5, 0.2479], ["H", 0.5, 0.8333, 0.2479], ["H", 0.5, 0.3333, 0.2479], ["H", 0.6667, 0.6667, 0.2479], ["H", 0.8333, 0.0, 0.2479], ["H", 0.6667, 0.1667, 0.2479], ["H", 0.8333, 0.5, 0.2479], ["H", 0.0, 0.8333, 0.2479], ["H", 0.0, 0.3333, 0.2479], ["Si", 0.5122, 0.6391, 0.8019], ["O", 0.231, 0.9615, 0.7526], ["Si", 0.2038, 0.0708, 0.8525], ["O", 0.8379, 0.6059, 0.8256], ["O", 0.5567, 0.6478, 0.7124], ["O", 0.5233, 0.1111, 0.7382], ["Si", 0.9248, 0.4432, 0.6852], ["Si", 0.6837, 0.0374, 0.8522], ["O", 0.6709, 0.7168, 0.8176], ["O", 0.7745, 0.1481, 0.8779], ["O", 0.8203, 0.0989, 0.9297], ["O", 0.4997, 0.148, 0.6666], ["O", 0.6156, 0.4937, 0.7586], ["O", 0.1728, 0.4598, 0.801], ["O", 0.2415, 0.2985, 0.6768], ["Si", 0.1623, 0.8312, 0.8996], ["O", 0.501, 0.5243, 0.9659], ["O", 0.0328, 0.8196, 0.9207], ["Tm", 0.1498, 0.6561, 0.6334], ["O", 0.9026, 0.4075, 0.8032], ["O", 0.3423, 0.7197, 0.9629], ["Si", 0.5987, 0.0158, 0.7279], ["O", 0.4501, 0.4642, 0.8016], ["O", 0.8415, 0.5809, 0.8962], ["O", 0.3049, 0.8767, 0.9191], ["O", 0.7598, 0.8308, 0.911], ["O", 0.4629, 0.8627, 0.7187], ["Si", 0.8418, 0.0176, 0.6238], ["Tm", 0.7317, 0.8193, 0.7466], ["Si", 0.7557, 0.6859, 0.8947], ["O", 0.2288, 0.2093, 0.8707], ["Si", 0.2427, 0.6345, 0.804], ["O", 0.1212, 0.6582, 0.8212], ["O", 0.5049, 0.9995, 0.6127], ["Tm", 0.8159, 0.5046, 0.9423], ["Si", 0.836, 0.053, 0.6909], ["O", 0.3276, 0.6697, 0.6123], ["O", 0.1838, 0.3406, 0.6117], ["Si", 0.7093, 0.9205, 0.9315], ["O", 0.5513, 0.8971, 0.9234], ["O", 0.7052, 0.0863, 0.699], ["O", 0.5992, 0.4014, 0.6415], ["O", 0.5845, 0.3871, 0.6956], ["Si", 0.6151, 0.3132, 0.6695], ["Tm", 0.4661, 0.4171, 0.7241], ["O", 0.6999, 0.8671, 0.6119], ["O", 0.5633, 0.8833, 0.8626], ["O", 0.5775, 0.3119, 0.8063], ["O", 0.0422, 0.2613, 0.8449], ["O", 0.5438, 0.8044, 0.6668], ["O", 0.9889, 0.5039, 0.9648], ["O", 0.6255, 0.6036, 0.8677], ["O", 0.3289, 0.1659, 0.6118], ["O", 0.984, 0.4911, 0.6109], ["Si", 0.3945, 0.0828, 0.7604], ["O", 0.435, 0.0429, 0.7906], ["O", 0.8835, 0.4598, 0.7173], ["O", 0.4455, 0.6248, 0.9164], ["O", 0.1579, 0.8251, 0.6117], ["Tm", 0.3298, 0.3209, 0.6369], ["O", 0.4805, 0.999, 0.9655], ["O", 0.653, 0.5658, 0.921], ["Si", 0.5211, 0.3846, 0.7833], ["O", 0.2603, 0.8123, 0.6705], ["Tm", 0.4769, 0.9518, 0.6554], ["Tm", 0.4521, 0.6666, 0.8739], ["O", 0.0494, 0.261, 0.899], ["O", 0.6881, 0.8638, 0.9644], ["O", 0.4002, 0.6758, 0.8196], ["Si", 0.4955, 0.1449, 0.8184], ["O", 0.8472, 0.6776, 0.9673], ["O", 0.8038, 0.0232, 0.8325], ["O", 0.7824, 0.3461, 0.6674], ["O", 0.8649, 0.7874, 0.8664], ["O", 0.9908, 0.1625, 0.7053], ["O", 0.9845, 0.976, 0.9673], ["O", 0.1657, 0.8779, 0.9675], ["O", 0.1114, 0.6641, 0.8904], ["O", 0.5294, 0.6959, 0.7699], ["O", 0.68, 0.6613, 0.6607], ["O", 0.8005, 0.6429, 0.6124], ["O", 0.0046, 0.6758, 0.7564], ["Si", 0.1548, 0.3115, 0.8711], ["O", 0.7039, 0.9972, 0.7495], ["Si", 0.9508, 0.5238, 0.8868], ["O", 0.0707, 0.0416, 0.8298], ["O", 0.4004, 0.2434, 0.7627], ["Si", 0.0639, 0.844, 0.7445], ["Si", 0.8837, 0.2186, 0.9039], ["O", 0.8976, 0.3838, 0.9089], ["Si", 0.2624, 0.2384, 0.9457], ["O", 0.9821, 0.0111, 0.6116], ["Si", 0.6289, 0.7438, 0.6834], ["Si", 0.4125, 0.8662, 0.9423], ["Si", 0.1345, 0.7404, 0.6932], ["Si", 0.659, 0.5701, 0.6324], ["O", 0.3535, 0.1142, 0.8361], ["O", 0.9465, 0.8848, 0.7536], ["O", 0.2597, 0.4793, 0.8687], ["O", 0.0752, 0.8314, 0.7096], ["Si", 0.0116, 0.5466, 0.7402], ["O", 0.25, 0.4221, 0.7227], ["O", 0.2727, 0.7045, 0.7735], ["O", 0.0197, 0.4177, 0.7563], ["O", 0.5124, 0.5275, 0.6124], ["O", 0.6622, 0.3378, 0.966], ["O", 0.3451, 0.1911, 0.9684], ["Tm", 0.3595, 0.6632, 0.7379], ["Si", 0.9474, 0.5393, 0.8255], ["Si", 0.4907, 0.5228, 0.9317], ["O", 0.1767, 0.3061, 0.964], ["O", 0.7763, 0.8805, 0.6999], ["Si", 0.081, 0.9339, 0.9467], ["O", 0.975, 0.1931, 0.7931], ["O", 0.0521, 0.4013, 0.6825], ["Si", 0.1362, 0.3218, 0.6976], ["O", 0.0059, 0.612, 0.6729], ["O", 0.1668, 0.0864, 0.9294], ["O", 0.9267, 0.4621, 0.8558], ["O", 0.1561, 0.6419, 0.7184], ["O", 0.849, 0.0458, 0.657], ["Si", 0.0121, 0.3594, 0.7886], ["O", 0.6109, 0.1192, 0.835], ["Si", 0.9735, 0.1227, 0.8246], ["O", 0.3749, 0.3545, 0.924], ["O", 0.1813, 0.9369, 0.8734], ["O", 0.8353, 0.1544, 0.6101], ["Si", 0.7569, 0.6819, 0.842]]}, "structure_after_r2scan": {"lattice_angstrom": [[9.228, 5.328, 0.0], [-9.228, 5.328, 0.0], [0.0, 0.0, 47.483]], "sites_fractional": [["Si", 0.9969, 0.4943, 0.5769], ["Si", 0.1647, 0.8311, 0.578], ["Si", 0.9993, 0.0004, 0.5767], ["Si", 0.1686, 0.3325, 0.5782], ["Si", 0.3332, 0.6673, 0.5785], ["Si", 0.3292, 0.1592, 0.5776], ["Si", 0.5007, 0.5045, 0.5768], ["Si", 0.6691, 0.8378, 0.5769], ["Si", 0.4968, 0.9954, 0.5788], ["Si", 0.6657, 0.3317, 0.5704], ["Si", 0.8296, 0.6639, 0.5773], ["Si", 0.8363, 0.1667, 0.5763], ["C", 0.1648, 0.6641, 0.564], ["C", 0.3325, 0.9969, 0.5641], ["C", 0.1663, 0.165, 0.5639], ["C", 0.3342, 0.5006, 0.5645], ["C", 0.5005, 0.8323, 0.5643], ["C", 0.4983, 0.3334, 0.5647], ["C", 0.6666, 0.6685, 0.5641], ["C", 0.8338, 0.0005, 0.5625], ["C", 0.6662, 0.1649, 0.5645], ["C", 0.8319, 0.4996, 0.5633], ["C", 0.9967, 0.831, 0.5649], ["C", 0.0015, 0.3316, 0.5638], ["Si", 0.1669, 0.6663, 0.5246], ["Si", 0.3326, 0.9984, 0.5246], ["Si", 0.166, 0.1659, 0.5244], ["Si", 0.3334, 0.5006, 0.5246], ["Si", 0.4994, 0.8327, 0.5247], ["Si", 0.499, 0.3332, 0.5237], ["Si", 0.6664, 0.6677, 0.5242], ["Si", 0.8337, 0.0001, 0.5237], ["Si", 0.6664, 0.1656, 0.5237], ["Si", 0.8338, 0.5006, 0.5233], ["Si", 0.9993, 0.833, 0.5246], ["Si", 0.0012, 0.3329, 0.5243], ["C", 0.1667, 0.5, 0.511], ["C", 0.3333, 0.8333, 0.511], ["C", 0.1667, 1.0, 0.511], ["C", 0.3333, 0.3333, 0.511], ["C", 0.5, 0.6667, 0.511], ["C", 0.5, 0.1667, 0.511], ["C", 0.6667, 0.5, 0.511], ["C", 0.8333, 0.8333, 0.511], ["C", 0.6667, 1.0, 0.511], ["C", 0.8333, 0.3333, 0.511], ["C", 0.0, 0.6667, 0.511], ["C", 0.0, 0.1667, 0.511], ["Si", 0.1667, 0.5, 0.4711], ["Si", 0.3333, 0.8333, 0.4711], ["Si", 0.1667, 1.0, 0.4711], ["Si", 0.3333, 0.3333, 0.4711], ["Si", 0.5, 0.6667, 0.4711], ["Si", 0.5, 0.1667, 0.4711], ["Si", 0.6667, 0.5, 0.4711], ["Si", 0.8333, 0.8333, 0.4711], ["Si", 0.6667, 1.0, 0.4711], ["Si", 0.8333, 0.3333, 0.4711], ["Si", 0.0, 0.6667, 0.4711], ["Si", 0.0, 0.1667, 0.4711], ["C", 0.1667, 0.6667, 0.4578], ["C", 0.3333, 0.0, 0.4578], ["C", 0.1667, 0.1667, 0.4578], ["C", 0.3333, 0.5, 0.4578], ["C", 0.5, 0.8333, 0.4578], ["C", 0.5, 0.3333, 0.4578], ["C", 0.6667, 0.6667, 0.4578], ["C", 0.8333, 0.0, 0.4578], ["C", 0.6667, 0.1667, 0.4578], ["C", 0.8333, 0.5, 0.4578], ["C", 0.0, 0.8333, 0.4578], ["C", 0.0, 0.3333, 0.4578], ["Si", 0.1667, 0.6667, 0.418], ["Si", 0.3333, 0.0, 0.418], ["Si", 0.1667, 0.1667, 0.418], ["Si", 0.3333, 0.5, 0.418], ["Si", 0.5, 0.8333, 0.418], ["Si", 0.5, 0.3333, 0.418], ["Si", 0.6667, 0.6667, 0.418], ["Si", 0.8333, 0.0, 0.418], ["Si", 0.6667, 0.1667, 0.418], ["Si", 0.8333, 0.5, 0.418], ["Si", 0.0, 0.8333, 0.418], ["Si", 0.0, 0.3333, 0.418], ["C", 1.0, 0.5, 0.4049], ["C", 0.1667, 0.8333, 0.4049], ["C", 0.0, 0.0, 0.4049], ["C", 0.1667, 0.3333, 0.4049], ["C", 0.3333, 0.6667, 0.4049], ["C", 0.3333, 0.1667, 0.4049], ["C", 0.5, 0.5, 0.4049], ["C", 0.6667, 0.8333, 0.4049], ["C", 0.5, 1.0, 0.4049], ["C", 0.6667, 0.3333, 0.4049], ["C", 0.8333, 0.6667, 0.4049], ["C", 0.8333, 0.1667, 0.4049], ["Si", 1.0, 0.5, 0.365], ["Si", 0.1667, 0.8333, 0.365], ["Si", 0.0, 0.0, 0.365], ["Si", 0.1667, 0.3333, 0.365], ["Si", 0.3333, 0.6667, 0.365], ["Si", 0.3333, 0.1667, 0.365], ["Si", 0.5, 0.5, 0.365], ["Si", 0.6667, 0.8333, 0.365], ["Si", 0.5, 1.0, 0.365], ["Si", 0.6667, 0.3333, 0.365], ["Si", 0.8333, 0.6667, 0.365], ["Si", 0.8333, 0.1667, 0.365], ["C", 0.1667, 0.6667, 0.3517], ["C", 0.3333, 0.0, 0.3517], ["C", 0.1667, 0.1667, 0.3517], ["C", 0.3333, 0.5, 0.3517], ["C", 0.5, 0.8333, 0.3517], ["C", 0.5, 0.3333, 0.3517], ["C", 0.6667, 0.6667, 0.3517], ["C", 0.8333, 0.0, 0.3517], ["C", 0.6667, 0.1667, 0.3517], ["C", 0.8333, 0.5, 0.3517], ["C", 0.0, 0.8333, 0.3517], ["C", 0.0, 0.3333, 0.3517], ["H", 0.1667, 0.6667, 0.3292], ["H", 0.3333, 0.0, 0.3292], ["H", 0.1667, 0.1667, 0.3292], ["H", 0.3333, 0.5, 0.3292], ["H", 0.5, 0.8333, 0.3292], ["H", 0.5, 0.3333, 0.3292], ["H", 0.6667, 0.6667, 0.3292], ["H", 0.8333, 0.0, 0.3292], ["H", 0.6667, 0.1667, 0.3292], ["H", 0.8333, 0.5, 0.3292], ["H", 0.0, 0.8333, 0.3292], ["H", 0.0, 0.3333, 0.3292], ["Si", 0.999, 0.5033, 0.9984], ["Si", 0.165, 0.8398, 0.0011], ["Si", 0.9989, 0.9948, 0.0012], ["Si", 0.1691, 0.3272, 0.998], ["Si", 0.3333, 0.6748, 0.9974], ["Si", 0.3369, 0.1703, 0.0021], ["Si", 0.501, 0.5044, 0.9997], ["Si", 0.6682, 0.8348, 0.9986], ["Si", 0.4958, 0.9982, 0.9995], ["Si", 0.6656, 0.3362, 0.9998], ["Si", 0.8352, 0.6674, 0.0004], ["Si", 0.8337, 0.1685, 0.0061], ["C", 0.167, 0.6706, 0.012], ["C", 0.3353, 0.0026, 0.0141], ["C", 0.1653, 0.1641, 0.0138], ["C", 0.3303, 0.5024, 0.0109], ["C", 0.5018, 0.8346, 0.0124], ["C", 0.5015, 0.3384, 0.014], ["C", 0.6675, 0.67, 0.0128], ["C", 0.8336, 0.001, 0.0129], ["C", 0.6646, 0.1659, 0.0125], ["C", 0.8332, 0.4995, 0.0139], ["C", 0.9985, 0.8328, 0.0152], ["C", 0.0037, 0.3348, 0.0115], ["Si", 0.1666, 0.6675, 0.0522], ["Si", 0.3335, 0.9999, 0.0533], ["Si", 0.1665, 0.1661, 0.0531], ["Si", 0.3325, 0.5006, 0.0518], ["Si", 0.4997, 0.8325, 0.0524], ["Si", 0.5009, 0.3353, 0.0531], ["Si", 0.6663, 0.6669, 0.0526], ["Si", 0.8331, 0.9994, 0.0536], ["Si", 0.6656, 0.1663, 0.0533], ["Si", 0.8333, 0.5004, 0.0528], ["Si", 0.0, 0.8328, 0.0537], ["Si", 0.0014, 0.3341, 0.0529], ["C", 0.1667, 0.5, 0.0662], ["C", 0.3333, 0.8333, 0.0662], ["C", 0.1667, 1.0, 0.0662], ["C", 0.3333, 0.3333, 0.0662], ["C", 0.5, 0.6667, 0.0662], ["C", 0.5, 0.1667, 0.0662], ["C", 0.6667, 0.5, 0.0662], ["C", 0.8333, 0.8333, 0.0662], ["C", 0.6667, 1.0, 0.0662], ["C", 0.8333, 0.3333, 0.0662], ["C", 0.0, 0.6667, 0.0662], ["C", 0.0, 0.1667, 0.0662], ["Si", 0.1667, 0.5, 0.1061], ["Si", 0.3333, 0.8333, 0.1061], ["Si", 0.1667, 1.0, 0.1061], ["Si", 0.3333, 0.3333, 0.1061], ["Si", 0.5, 0.6667, 0.1061], ["Si", 0.5, 0.1667, 0.1061], ["Si", 0.6667, 0.5, 0.1061], ["Si", 0.8333, 0.8333, 0.1061], ["Si", 0.6667, 1.0, 0.1061], ["Si", 0.8333, 0.3333, 0.1061], ["Si", 0.0, 0.6667, 0.1061], ["Si", 0.0, 0.1667, 0.1061], ["C", 0.1667, 0.6667, 0.1193], ["C", 0.3333, 0.0, 0.1193], ["C", 0.1667, 0.1667, 0.1193], ["C", 0.3333, 0.5, 0.1193], ["C", 0.5, 0.8333, 0.1193], ["C", 0.5, 0.3333, 0.1193], ["C", 0.6667, 0.6667, 0.1193], ["C", 0.8333, 0.0, 0.1193], ["C", 0.6667, 0.1667, 0.1193], ["C", 0.8333, 0.5, 0.1193], ["C", 0.0, 0.8333, 0.1193], ["C", 0.0, 0.3333, 0.1193], ["Si", 0.1667, 0.6667, 0.1591], ["Si", 0.3333, 0.0, 0.1591], ["Si", 0.1667, 0.1667, 0.1591], ["Si", 0.3333, 0.5, 0.1591], ["Si", 0.5, 0.8333, 0.1591], ["Si", 0.5, 0.3333, 0.1591], ["Si", 0.6667, 0.6667, 0.1591], ["Si", 0.8333, 0.0, 0.1591], ["Si", 0.6667, 0.1667, 0.1591], ["Si", 0.8333, 0.5, 0.1591], ["Si", 0.0, 0.8333, 0.1591], ["Si", 0.0, 0.3333, 0.1591], ["C", 1.0, 0.5, 0.1722], ["C", 0.1667, 0.8333, 0.1722], ["C", 0.0, 0.0, 0.1722], ["C", 0.1667, 0.3333, 0.1722], ["C", 0.3333, 0.6667, 0.1722], ["C", 0.3333, 0.1667, 0.1722], ["C", 0.5, 0.5, 0.1722], ["C", 0.6667, 0.8333, 0.1722], ["C", 0.5, 1.0, 0.1722], ["C", 0.6667, 0.3333, 0.1722], ["C", 0.8333, 0.6667, 0.1722], ["C", 0.8333, 0.1667, 0.1722], ["Si", 1.0, 0.5, 0.2121], ["Si", 0.1667, 0.8333, 0.2121], ["Si", 0.0, 0.0, 0.2121], ["Si", 0.1667, 0.3333, 0.2121], ["Si", 0.3333, 0.6667, 0.2121], ["Si", 0.3333, 0.1667, 0.2121], ["Si", 0.5, 0.5, 0.2121], ["Si", 0.6667, 0.8333, 0.2121], ["Si", 0.5, 1.0, 0.2121], ["Si", 0.6667, 0.3333, 0.2121], ["Si", 0.8333, 0.6667, 0.2121], ["Si", 0.8333, 0.1667, 0.2121], ["C", 0.1667, 0.6667, 0.2254], ["C", 0.3333, 0.0, 0.2254], ["C", 0.1667, 0.1667, 0.2254], ["C", 0.3333, 0.5, 0.2254], ["C", 0.5, 0.8333, 0.2254], ["C", 0.5, 0.3333, 0.2254], ["C", 0.6667, 0.6667, 0.2254], ["C", 0.8333, 0.0, 0.2254], ["C", 0.6667, 0.1667, 0.2254], ["C", 0.8333, 0.5, 0.2254], ["C", 0.0, 0.8333, 0.2254], ["C", 0.0, 0.3333, 0.2254], ["H", 0.1667, 0.6667, 0.2479], ["H", 0.3333, 0.0, 0.2479], ["H", 0.1667, 0.1667, 0.2479], ["H", 0.3333, 0.5, 0.2479], ["H", 0.5, 0.8333, 0.2479], ["H", 0.5, 0.3333, 0.2479], ["H", 0.6667, 0.6667, 0.2479], ["H", 0.8333, 0.0, 0.2479], ["H", 0.6667, 0.1667, 0.2479], ["H", 0.8333, 0.5, 0.2479], ["H", 0.0, 0.8333, 0.2479], ["H", 0.0, 0.3333, 0.2479], ["Si", 0.5101, 0.6042, 0.8016], ["O", 0.2293, 0.9244, 0.7532], ["Si", 0.2036, 0.0459, 0.8524], ["O", 0.841, 0.5793, 0.8266], ["O", 0.5502, 0.6106, 0.7117], ["O", 0.5215, 0.0742, 0.7391], ["Si", 0.9248, 0.4108, 0.6851], ["Si", 0.6833, 0.0137, 0.8525], ["O", 0.6702, 0.6825, 0.8166], ["O", 0.7743, 0.1234, 0.8783], ["O", 0.8203, 0.0805, 0.9302], ["O", 0.5037, 0.1217, 0.6648], ["O", 0.6084, 0.4583, 0.7568], ["O", 0.1705, 0.4266, 0.8008], ["O", 0.2446, 0.271, 0.6782], ["Si", 0.1601, 0.8119, 0.9003], ["O", 0.4993, 0.5145, 0.9658], ["O", 0.031, 0.8064, 0.9206], ["Tm", 0.1433, 0.6487, 0.6325], ["O", 0.9022, 0.3777, 0.8043], ["O", 0.3428, 0.7101, 0.9631], ["Si", 0.5942, 0.9772, 0.7283], ["O", 0.4473, 0.4295, 0.8007], ["O", 0.8402, 0.5615, 0.8959], ["O", 0.304, 0.8625, 0.9194], ["O", 0.7575, 0.8129, 0.9107], ["O", 0.4577, 0.826, 0.7188], ["Si", 0.8404, 0.0086, 0.6236], ["Tm", 0.7272, 0.7753, 0.7463], ["Si", 0.7534, 0.667, 0.8946], ["O", 0.2263, 0.183, 0.8707], ["Si", 0.2414, 0.6011, 0.8041], ["O", 0.1226, 0.6272, 0.8216], ["O", 0.5059, 0.9938, 0.612], ["Tm", 0.8176, 0.4942, 0.9427], ["Si", 0.8313, 0.0202, 0.6912], ["O", 0.3287, 0.6698, 0.6126], ["O", 0.184, 0.3358, 0.6121], ["Si", 0.707, 0.9027, 0.9315], ["O", 0.5509, 0.884, 0.9234], ["O", 0.7008, 0.0523, 0.6996], ["O", 0.6149, 0.3803, 0.6382], ["O", 0.5843, 0.3623, 0.6922], ["Si", 0.6191, 0.2874, 0.6667], ["Tm", 0.457, 0.375, 0.7218], ["O", 0.6974, 0.8606, 0.6116], ["O", 0.5592, 0.8601, 0.8622], ["O", 0.578, 0.2816, 0.8048], ["O", 0.0375, 0.2314, 0.8451], ["O", 0.5362, 0.7672, 0.6664], ["O", 0.9912, 0.4964, 0.965], ["O", 0.624, 0.5784, 0.8674], ["O", 0.3304, 0.1616, 0.6112], ["O", 0.9776, 0.4833, 0.6103], ["Si", 0.3922, 0.0464, 0.761], ["O", 0.4326, 0.0097, 0.7914], ["O", 0.8807, 0.4258, 0.7171], ["O", 0.4469, 0.6111, 0.9157], ["O", 0.1557, 0.8223, 0.6117], ["Tm", 0.3275, 0.3107, 0.6368], ["O", 0.4807, 0.99, 0.9653], ["O", 0.6512, 0.5486, 0.921], ["Si", 0.5174, 0.3504, 0.782], ["O", 0.2604, 0.7867, 0.6711], ["Tm", 0.4779, 0.9225, 0.6536], ["Tm", 0.448, 0.6416, 0.8727], ["O", 0.0483, 0.2399, 0.8992], ["O", 0.6853, 0.8494, 0.9645], ["O", 0.3993, 0.6409, 0.8196], ["Si", 0.4954, 0.1179, 0.8185], ["O", 0.8468, 0.6701, 0.9669], ["O", 0.8004, 0.9935, 0.833], ["O", 0.7852, 0.3155, 0.6666], ["O", 0.8611, 0.766, 0.866], ["O", 0.988, 0.1254, 0.7056], ["O", 0.9831, 0.9679, 0.9671], ["O", 0.1642, 0.8696, 0.9674], ["O", 0.1087, 0.6435, 0.8919], ["O", 0.5253, 0.6611, 0.7698], ["O", 0.6779, 0.6296, 0.6608], ["O", 0.8032, 0.6373, 0.6118], ["O", 0.0012, 0.6396, 0.7567], ["Si", 0.1511, 0.284, 0.8712], ["O", 0.6993, 0.9542, 0.7491], ["Si", 0.9491, 0.502, 0.8877], ["O", 0.0697, 0.014, 0.8297], ["O", 0.3963, 0.2063, 0.7622], ["Si", 0.0623, 0.8083, 0.7451], ["Si", 0.8826, 0.198, 0.9043], ["O", 0.8945, 0.3617, 0.9095], ["Si", 0.2572, 0.2269, 0.9456], ["O", 0.9814, 0.0045, 0.6114], ["Si", 0.6238, 0.7101, 0.6831], ["Si", 0.4137, 0.8556, 0.9426], ["Si", 0.1359, 0.7085, 0.6939], ["Si", 0.6627, 0.5487, 0.6315], ["O", 0.3541, 0.0919, 0.8359], ["O", 0.9448, 0.8493, 0.7538], ["O", 0.2557, 0.4514, 0.868], ["O", 0.0735, 0.7969, 0.7102], ["Si", 0.0076, 0.5108, 0.7403], ["O", 0.2432, 0.3844, 0.7241], ["O", 0.2706, 0.6702, 0.7736], ["O", 0.0123, 0.3814, 0.7567], ["O", 0.5141, 0.5125, 0.6127], ["O", 0.6611, 0.3301, 0.9663], ["O", 0.3417, 0.1827, 0.9683], ["Tm", 0.3567, 0.6259, 0.7381], ["Si", 0.9487, 0.5105, 0.8263], ["Si", 0.4894, 0.5085, 0.9317], ["O", 0.1739, 0.2974, 0.9638], ["O", 0.7721, 0.8467, 0.6992], ["Si", 0.0772, 0.9221, 0.9466], ["O", 0.9705, 0.1605, 0.7935], ["O", 0.0496, 0.3655, 0.6832], ["Si", 0.1322, 0.2866, 0.6987], ["O", 0.0075, 0.5806, 0.6733], ["O", 0.1634, 0.0743, 0.9293], ["O", 0.9298, 0.4376, 0.857], ["O", 0.1537, 0.6065, 0.7187], ["O", 0.843, 0.0235, 0.6571], ["Si", 0.0082, 0.3267, 0.7892], ["O", 0.6134, 0.0978, 0.8353], ["Si", 0.97, 0.0924, 0.825], ["O", 0.371, 0.3415, 0.9238], ["O", 0.1805, 0.9114, 0.8729], ["O", 0.8359, 0.1477, 0.6106], ["Si", 0.756, 0.6537, 0.8421]]}, "definitions": "The barrier for holes is the channel's valence edge less the insulator's, and that for electrons is the insulator's conduction edge less the channel's. By our own rule, the glass's valence edge passes over one filled level for every 20 anions, which in oxides usually puts it 0.2 to 0.7 eV under the highest, and with nitrogen can put it further. Its conduction edge passes over up to as many empty levels that are spread over fewer than ten atoms.", "run_times": ["r²SCAN and HSE06 on the channel's crystal in our DFT code (8 atoms): 8 s on 16 vCPUs (Intel Xeon).", "melt, quench and vibrations of the glass with PET-MAD, 6 runs (116 atoms): 1,670 to 2,416 s each on 4 vCPUs (AMD EPYC, Intel Xeon).", "r²SCAN relaxation of the glass in our DFT code, 6 runs (116 atoms): 146 to 759 s each on 16 vCPUs (AMD EPYC, Intel Xeon).", "levels of the glass in our DFT code, once with HSE06 and twice with dielectric-dependent PBE0, 6 runs (116 atoms): 254 to 1,258 s each on 16 vCPUs (AMD EPYC, Intel Xeon).", "melt and quench of the insulator on the channel with PET-MAD, 10 runs (296 atoms): 1,083 to 3,422 s each on 16 vCPUs (AMD EPYC).", "r²SCAN relaxation of the stack in our DFT code, 10 runs (392 atoms): 172 to 1,094 s each on 16 vCPUs (AMD EPYC, Intel Xeon)."]}